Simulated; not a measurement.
{"property": "capture of carriers at a defect's level", "host": "monoclinic ZrO₂", "formula": "ZrO2", "space_group": "P2_1/c", "defect": "W on a site of Zr", "symbol": "W_Zr", "level": "(+2/+1)", "series": ["Capture at the levels of W_Zr in monoclinic ZrO₂", "Capture at the (+2/+1) level of W_Zr in monoclinic ZrO₂, alone and with a neighbouring defect", "Capture at the (+2/+1) level of defects on a site of Zr in monoclinic ZrO₂", "Capture at the (+2/+1) level of W on a cation's site, in several hosts"], "method": "Every value is calculated by DFT, and not measured, in our plane-wave PAW DFT code. Each is under its method's name: the screened hybrid HSE06; DD-r²SCAN, which is r²SCAN with a share of 1/ε∞ = 0.206 of unscreened exact exchange; the middle-range hybrid HISS; or plain r²SCAN, whose gap is too narrow. The cell has 144 sites, on r²SCAN's lattice, with one mean-value k-point and smooth cutoffs centred on 510 eV (HSE06 and HISS) and 540 eV (DD-r²SCAN and r²SCAN). Each charge's start came from a search of many sites, shapes and spins in r²SCAN and HSE06, on an earlier build. HSE06 relaxed those starts. To find two states that a downhill path joins, one charge's structure is then given the other charge and relaxed. Each method relaxed both states at those spins, and followed each along the line through the minima, with closed shells kept unpolarised. Lower electronic states were searched for at both minima's structures, and not at the other points. The points take a looser SCF tolerance than the default, which moved a test's energy by under 0.2 meV. Where the carrier leaves its orbital on the defect, the difference of the two curves is extended as a straight line. Levels have Kumagai and Oba's correction (Phys. Rev. B 89, 195205), and count from that method's own band edges. The ions beyond the cell are added, as a second vibration that a point charge displaces, to the relaxation energies, Huang–Rhys factors, light, barriers and cross-sections. Cross-sections follow Alkauskas, Yan and Van de Walle (Phys. Rev. B 90, 075202), on each method's anharmonic curves. All take HSE06's electron–phonon coupling with the bands within 26 meV of the edge, uncorrected for the cell's charge, and a point charge's Sommerfeld factor at HSE06's harmonic mean mass. That analysis is by our own code. There is no spin–orbit coupling, dispersion term, vibrational entropy or narrowing of the gap by vibrations.", "lab_check": {"result": "This kind missed most of the marks that were set before it was compared with measurements. Only its levels passed. The figures are HSE06's, mostly for Si, Ge and GaN, and no gate oxide or silicon nitride was checked.", "levels": "Passed in HSE06 and DD-r²SCAN, and missed in the other two. 55 of 57 were found, and missed by 0.13 eV on average (10% of the gap), and by up to 0.67. DD-r²SCAN's missed by 0.13, HISS's by 0.18 and r²SCAN's by 0.28. Differences within a host missed by 0.14 eV, which is 90% of their mean size, though those over 0.2 eV had the right sign in 93% of pairs. The only three in oxides (Ga₂O₃ and ZnO) were all about 0.4 eV too shallow (34 to 71% of their depth). HSE06's gaps of GaN and AlN are 8% too narrow, and the other hybrids' 5 to 16% too wide. Oxides' gaps may be further off.", "relaxation_energies": "Missed. 20 were too large by 0.17 eV on average (53% of the measured mean), as an offset and not a factor, and the other hybrids' were larger still. In GaN about 0.07 eV of that comes from how the measured ones are defined. Changes within a host were good to 28%, and those over 0.1 eV had the right sign in 96% of pairs. Ten phonon energies were 37% too low, largely as they leave out the ions beyond the cell.", "light": "Missed. All 16 energies were too low, by 0.45 eV on average (17%; DD-r²SCAN's missed by 12% and HISS's by 11%) and by up to 1.3 in ZnO, though changes over 0.2 eV within a host all had the right sign. Ten widths in GaN were within 11% on average, but their order was unreliable.", "cross_sections": "Missed badly. 30 of 44 got a value. The 16 that release under three times their relaxation energy were off by a median factor of 10, and by up to 10⁵. The other 14 were off by a median factor of about 6,000, and by up to 10¹⁰ or more, nearly all too low, as were all 7 at attractive centres.", "barriers": "Missed. The cross-sections' own had a value for only 11, which missed by 0.02 eV on average, or as much as their size. Of the 16 classical barriers on the curves, 8 were under 0.1 eV, and the rest were 0.12 to 2.3 eV. So a high barrier or a small cross-section here doesn't show that the real capture is slow."}, "known_error": "A random sample, of 69 levels of 25 defects, was repeated in HSE06 in a cell about twice as large, at one k-point. In gaps over 2 eV the levels moved by 0.3% of the gap on average, the relaxation energies by 1.5% of their mean and the barriers by 5% of theirs. In narrower gaps those were 1.3%, 7% and 27%, the last mostly in a few cases. Cross-sections typically moved under twofold, but at worst by over 10⁵ (in Ge). By the later, fuller set of those repeats, about one in nine distances between the minima, and one in seven Huang–Rhys factors, moved by 10% or more. Searching 26 crossings in all coordinates changed their barriers by about 20% of their mean, and lowered 5 by over 0.1 eV. In a small cell, VASP's HSE06 repeated 172 sums of the two relaxation energies to 0.3% of their mean in the wider gaps, and to 0.5% in the narrower. In one more it ended in another electronic state, and was 55% higher. A barrier that rests on an extended curve is rough. Searching 61 defects again, with three times the random moves, found a lower state at 7 of their 183 stable charges (4%).", "definitions": "Q is the mass-weighted distance along the straight line from the higher charge's minimum (x = 0) to the lower's (x = 1). A charge's relaxation energy is its energy at the other's structure above its own minimum. Its phonon energy is from the cell's curvature along Q about that minimum, and its Huang–Rhys factor counts the phonons in its relaxation. A barrier on the curves is the least classical energy at which the two states meet, with the carrier at its band's edge. Tunnelling or a crossing off the line can make a real activation energy far lower, and a repulsive centre's field adds to it. Marcus's is (released − λ)²/4λ, for the mean relaxation energy λ, where the two are within twofold. A capture is inverted if it releases more than the final charge's relaxation energy. Light's energies are vertical ones, between the level and that band's edge. They're given where they lie in the gap and both charges keep the carrier on the defect, and don't show that it glows. A width is at half height, for a Gaussian. It takes one vibration along the line for all those in the cell, and so is narrower than they would give wherever soft and stiff ones both take part. A cross-section is for direct capture by many phonons alone, into one final structure, and is the coefficient over √(3kT/m), with the density-of-states mass. It leaves out capture through excited or hydrogen-like states, other vibrations, Auger capture and light, so a real one can be far larger. The carrier is taken to be in its band, though many oxides trap holes by themselves. A host's atom between the sites, with an empty site beside it, has sometimes just swung aside by about 1 Å, with its bonds whole. A small v is a vacancy.", "notes_with_values_in_HSE06_unless_they_name_another_method": ["In this host HSE06 traps a hole with no defect, about 0.18 eV from its band's edge. So a defect binds one only by as much as its level is deeper than that."], "band_gap_eV": {"HSE06": 5.29, "DD-r²SCAN": 6.01, "HISS": 6.14, "r²SCAN": 4.15}, "level_above_valence_band_eV": {"HSE06": 2.96, "DD-r²SCAN": 3.23, "HISS": 3.28, "r²SCAN": 2.37}, "distance_between_the_minima_u½Å": {"HSE06": 1.42, "DD-r²SCAN": 1.42, "HISS": 1.42, "r²SCAN": 1.31}, "longest_move_of_an_atom_Å": {"HSE06": 0.13, "DD-r²SCAN": 0.13, "HISS": 0.13, "r²SCAN": 0.12}, "part_of_each_relaxation_energy_from_ions_beyond_the_cell_eV": 0.27, "states": [{"charge": 2, "net_spin_μB": 0, "structure_in_HSE06": "One W lies on a 7-fold site of Zr, with 7 O at 1.84 to 2.24 Å.", "relaxation_energy_eV": {"HSE06": 0.89, "DD-r²SCAN": 0.92, "HISS": 0.98, "r²SCAN": 0.81}, "phonon_energy_meV": {"HSE06": 53, "DD-r²SCAN": 54, "HISS": 56, "r²SCAN": 52}, "Huang_Rhys_factor": {"HSE06": 15.0, "DD-r²SCAN": 15.0, "HISS": 16.0, "r²SCAN": 13.0}}, {"charge": 1, "net_spin_μB": 1, "structure_in_HSE06": "One W lies on a 7-fold site of Zr, with 7 O at 1.91 to 2.24 Å.", "relaxation_energy_eV": {"HSE06": 0.93, "DD-r²SCAN": 0.96, "HISS": 1.02, "r²SCAN": 0.82}, "phonon_energy_meV": {"HSE06": 52, "DD-r²SCAN": 53, "HISS": 55, "r²SCAN": 51}, "Huang_Rhys_factor": {"HSE06": 16.0, "DD-r²SCAN": 16.0, "HISS": 17.0, "r²SCAN": 14.0}}], "electron_capture": {"reaction": "W_Zr(+2) + e⁻ → W_Zr(+1)", "centre": "attractive", "energy_released_eV": {"HSE06": 2.33, "DD-r²SCAN": 2.78, "HISS": 2.86, "r²SCAN": 1.78}, "barrier_rests_on_an_extended_curve_in": "r²SCAN", "Marcus's_barrier_eV": {"HSE06": 0.56, "DD-r²SCAN": 0.9, "HISS": 0.87, "r²SCAN": 0.29}, "emitted_light_eV": {"HSE06": 1.41, "DD-r²SCAN": 1.82, "HISS": 1.84, "r²SCAN": 0.96}, "its_width_at_0_K_eV": {"HSE06": 0.57, "DD-r²SCAN": 0.58, "HISS": 0.61, "r²SCAN": 0.53}, "absorbed_light_that_frees_the_carrier_eV": {"HSE06": 3.23, "DD-r²SCAN": 3.7, "HISS": 3.83, "r²SCAN": 2.59}, "doubts_on_the_cross_section": "An attractive centre often captures much faster through its hydrogen-like states.", "direct_multiphonon_cross_section_at_300_K_cm²": {"HSE06": 5e-18, "DD-r²SCAN": 2.5e-20, "HISS": 5.3e-20, "r²SCAN": 3.8e-16}, "its_range_among_the_hybrids_in_decades": 2.3, "in_HSE06": {"coupling_eV_per_u½Å": 0.027, "coupling_taken_at": "W_Zr(+1)", "Sommerfeld_factor_at_300_K": 19.0, "coefficient_at_300_K_cm³_per_s": 3.4e-11, "cross_section_cm²": {"150 K": 3.5e-18, "450 K": 1.3e-17}, "its_activation_energy_near_300_K_eV": 0.04}}, "hole_capture": {"reaction": "W_Zr(+1) + h⁺ → W_Zr(+2)", "centre": "repulsive", "energy_released_eV": {"HSE06": 2.96, "DD-r²SCAN": 3.23, "HISS": 3.28, "r²SCAN": 2.37}, "Marcus's_barrier_eV": {"HSE06": 1.15, "DD-r²SCAN": 1.4, "HISS": 1.31, "r²SCAN": 0.75}, "emitted_light_eV": {"HSE06": 2.06, "DD-r²SCAN": 2.31, "HISS": 2.3, "r²SCAN": 1.57}, "its_width_at_0_K_eV": {"HSE06": 0.54, "DD-r²SCAN": 0.55, "HISS": 0.57, "r²SCAN": 0.52}, "absorbed_light_that_frees_the_carrier_eV": {"HSE06": 3.88, "DD-r²SCAN": 4.19, "HISS": 4.3, "r²SCAN": 3.19}, "doubts_on_the_cross_section": "In HSE06 the capture releases over three times its relaxation energy, where one vibration gives far too little, and other routes usually take over. The coupling along the line is very weak, as it is where symmetry forbids it, so other vibrations, or a band just past the edge, may carry the capture.", "direct_multiphonon_cross_section_at_300_K_cm²": {"HSE06": "under 1e-24", "DD-r²SCAN": "under 1e-24", "HISS": "under 1e-24", "r²SCAN": "under 1e-24"}, "in_HSE06": {"coupling_eV_per_u½Å": 0.0018, "coupling_taken_at": "W_Zr(+2)", "Sommerfeld_factor_at_300_K": 0.0033}}, "agreement_between_methods": {"the_level_lies": {"in the gap's upper half": "HSE06, DD-r²SCAN, HISS and r²SCAN"}, "the_lower_barrier_on_the_curves_is": {"the electron's": "HSE06, DD-r²SCAN, HISS and r²SCAN"}, "the_electron's_capture_is": {"inverted": "HSE06, DD-r²SCAN, HISS and r²SCAN"}, "the_hole's_capture_is": {"inverted": "HSE06, DD-r²SCAN, HISS and r²SCAN"}, "range_of_λ_among_the_hybrids_as_percent_of_its_mean": 9}, "atoms_in_HSE06": {"orbital_that_takes_the_carrier": "By Löwdin's projections at x = 0.5 and one k-point, which can make like atoms differ, it has 67% on W1 (mostly d), and 1% on the half of the atoms that is furthest from the defect.", "bonds_and_near_distances_that_change_most_Å_from_+2_to_+1": ["Zr4–O3 2.481 → 2.324", "O3–W1 1.949 → 2.089", "Zr3–O2 2.229 → 2.132", "Zr1–O1 2.297 → 2.209", "O1–W1 1.843 → 1.911", "Zr2–O1 2.249 → 2.181"], "columns": "atom | place at x = 0, in Å from the defect's middle | move to x = 1, in Å | moments at x = 0 and 1, in μB | Bader charges likewise", "nearest_atoms": ["W1 | 0.00 0.00 0.00 | 0.00 0.00 -0.02 | 0.00 0.76 | 3.23 2.88", "O1 | -1.11 1.32 0.65 | 0.00 0.07 0.04 | 0.00 0.02 | -1.19 -1.25", "O2 | -1.52 -1.09 -0.27 | -0.03 -0.07 -0.01 | 0.00 0.03 | -1.22 -1.27", "O3 | 0.62 -1.37 1.24 | -0.01 -0.10 0.08 | 0.00 0.03 | -1.28 -1.34", "O4 | 1.47 1.00 -0.86 | 0.03 0.04 -0.06 | 0.00 0.02 | -1.29 -1.33", "O5 | -0.68 0.58 -1.81 | -0.04 0.04 0.00 | 0.00 0.02 | -1.28 -1.28", "O6 | 1.09 0.99 1.60 | 0.02 -0.01 -0.02 | 0.00 0.01 | -1.33 -1.34", "O7 | 1.07 -1.53 -1.23 | 0.01 -0.01 0.01 | 0.00 0.01 | -1.35 -1.36", "Zr1 | -0.40 2.16 2.67 | -0.01 -0.02 -0.02 | 0.00 0.01 | 2.74 2.73", "Zr2 | -2.94 2.60 0.40 | 0.03 -0.01 0.01 | 0.00 0.01 | 2.74 2.74", "Zr3 | -2.90 -2.67 0.46 | 0.03 0.02 -0.01 | 0.00 0.01 | 2.75 2.74", "Zr4 | -0.45 -3.11 2.64 | 0.02 0.02 -0.01 | 0.00 0.01 | 2.73 2.73"]}, "curves_in_HSE06": {"columns": "x | Q in u½Å | the cell's energy in eV above its own minimum, of W_Zr(+2) | of W_Zr(+1). Brackets mark a point that the curve leaves out, as one charge's electrons are changing their state there or before it, and a dash one that wasn't obtained.", "points": ["-1.83 | -2.59 | 2.625 | –", "-0.93 | -1.31 | 0.616 | 2.476", "-0.47 | -0.66 | 0.149 | 1.426", "0.00 | 0.00 | 0.000 | 0.656", "0.25 | 0.35 | 0.041 | 0.366", "0.50 | 0.71 | 0.161 | 0.162", "0.75 | 1.06 | 0.356 | 0.040", "1.00 | 1.42 | 0.624 | 0.000", "1.47 | 2.08 | 1.313 | 0.138", "1.97 | 2.79 | 2.334 | 0.600", "2.48 | 3.52 | 3.663 | 1.404", "3.01 | 4.27 | 5.361 | 2.610"]}, "host_crystal": {"primitive_cell_Å": ["5.1534 0.0000 -0.0098", "0.0000 5.2249 0.0000", "-0.8617 0.0000 5.2606"], "supercell_matrix": [[-1, -2, -1], [1, -2, 1], [-2, 1, 1]], "nearest_image_Å": 12.5, "means_over_directions_in_r²SCAN": {"optical_permittivity": 4.86, "static_permittivity": 20.1, "mean_longitudinal_optical_phonon_meV": 87}, "masses_of_one_band_and_valley_in_HSE06": {"electron": {"density_of_states": 3.1, "harmonic_mean": 1.4}, "hole": {"density_of_states": 3.3, "harmonic_mean": 2.6}}}, "run_times": ["HSE06 relaxation and search for lower electronic states in our DFT code, 3 runs (144 atoms): 32 to 42 s each on one H100.", "HSE06 in our DFT code: both charges' relaxations, the points of both curves, and the searches for lower electronic states (144 atoms): 191 s on one H100.", "HSE06 relaxation of the perfect supercell, and band edges in the primitive cell, in our DFT code (144 atoms): 16 s on one H200.", "HSE06 electron–phonon couplings with the band edges in our DFT code (144 atoms): 141 s on one H100.", "DD-r²SCAN in our DFT code: both charges' relaxations, the points of both curves, and the searches for lower electronic states (144 atoms): 239 s on one H100.", "DD-r²SCAN relaxation of the perfect supercell, and band edges in the primitive cell, in our DFT code (144 atoms): 24 s on one H200.", "HISS in our DFT code: both charges' relaxations, the points of both curves, and the searches for lower electronic states (144 atoms): 253 s on one H100.", "HISS relaxation of the perfect supercell, and band edges in the primitive cell, in our DFT code (144 atoms): 33 s on one H200.", "r²SCAN in our DFT code: both charges' relaxations, the points of both curves, and the searches for lower electronic states (144 atoms): 1,687 s on 32 vCPUs (Intel Xeon).", "r²SCAN relaxation of the perfect supercell, and band edges in the primitive cell, in our DFT code (144 atoms): 12 s on 32 vCPUs (AMD EPYC)."]}